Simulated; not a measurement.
{"formula": "La7Pt2In2", "space_group": "Imm2", "property": "electric field gradients and quadrupole couplings", "method": {"name": "r²SCAN", "program": "dft", "known_error": "These runs use the DFT code's usual PAW data, as the ground state did."}, "notes": ["The gradients are for atoms at rest. Vzz is the tensor's principal value of largest size. A coupling is the size of eQVzz/h, for the isotope's tabulated quadrupole moment Q (Stone, IAEA, INDC(NDS)-0833, 2021). A site's number counts its element's sites in the structure's order.", "Spin–orbit coupling is left out, which can move the gradients at and beside Pt and In. In our tests it moved some heavy elements' by next to nothing, and Bi's in Bi₂Se₃ by over half.", "We haven't compared a gradient at Pt with measurement, so the known error doesn't cover it.", "The gradients are those of the magnetic state, whose order, uneven filling of the orbitals or slight distortion can give a site a gradient or an asymmetry that the structure's symmetry forbids. Where it makes a site's atoms differ, the largest is given. An NQR line leaves out the hyperfine field of that order, which would split it."], "caution": "Some of these results are doubtful; see the notes after them.", "values": {"sites": {"La1": {"Vzz_1e21_V_per_m2": 10.5, "asymmetry": 0.85, "isotope": "139La", "quadrupole_coupling_size_MHz": 52.1, "highest_NQR_line_MHz": 10.3}, "La2": {"Vzz_1e21_V_per_m2": -1.13, "asymmetry": 0.52, "isotope": "139La", "quadrupole_coupling_size_MHz": 5.62, "highest_NQR_line_MHz": 1.17}, "La3": {"Vzz_1e21_V_per_m2": -8.19, "asymmetry": 0.42, "isotope": "139La", "quadrupole_coupling_size_MHz": 40.8, "highest_NQR_line_MHz": 8.58}, "La4": {"Vzz_1e21_V_per_m2": 11.2, "asymmetry": 0.28, "isotope": "139La", "quadrupole_coupling_size_MHz": 55.8, "highest_NQR_line_MHz": 11.9}, "Pt": {"Vzz_1e21_V_per_m2": 29.2, "asymmetry": 0.65, "Vzz_axis": "along a"}, "In1": {"Vzz_1e21_V_per_m2": 18.3, "asymmetry": 0.32, "isotope": "115In", "quadrupole_coupling_size_MHz": 342, "highest_NQR_line_MHz": 56.6}, "In2": {"Vzz_1e21_V_per_m2": 16.8, "asymmetry": 0.01, "isotope": "115In", "quadrupole_coupling_size_MHz": 313, "highest_NQR_line_MHz": 52.2}}}, "structure": {"cell": {"a": 3.934, "b": 16.63, "c": 10.888}, "sites": [["La", "2a", 0, 0, 0], ["La", "4d", 0, 0.1226, 0.4276], ["La", "4d", 0, 0.3132, 0.6253], ["La", "4d", 0, 0.3537, 0.2828], ["Pt", "4d", 0, 0.2389, 0.9337], ["In", "2a", 0, 0, 0.6762], ["In", "2b", 0, 0.5, 0.7493]], "relaxed_in": "r²SCAN", "starting_structure": "a calculated one from the Alexandria database"}, "ground_state": {"method": "r²SCAN", "program": "dft", "energy_above_hull_meV_per_atom": 80, "magnetic_order": "antiferromagnetic"}, "notes_on_the_results": {"notes": ["By Löwdin's projections in the DFT code, Pt's d orbitals hold 8.93 electrons, and dxy + dx²−y² − (dxz + dyz)/2 − dz² is +0.02, with z along the axis of Vzz. These counts move charge from anions to cations, so they compare only between sites with like neighbours, and to about 0.03 electron. A positive imbalance makes Vzz more positive, but uneven p orbitals, which aren't counted, often outweigh it.", "The gradient at Pt is what is left of large parts that cancel.", "At La1, La2, La3, La4, In1 and In2, a coarser mesh of k-points may change the gradient by up to a quarter, or by 0.04 × 10²¹ V/m² where it is small.", "Where the asymmetry is near 1, Vzz's sign and axis say little.", "The remaining notes are on the crystal's structure and ground state.", "DFT often gives a metal weak moments that the real one lacks, so this one's may not be real."]}, "run_times": {"this_property": ["r²SCAN single point with electric field gradients (11 atoms, 576 k-points, spin-polarised): 11 min on 16 vCPUs (Intel Xeon).", "r²SCAN single point with electric field gradients on a coarser k-mesh as a check (11 atoms, 324 k-points, spin-polarised): 6.7 min on 16 vCPUs (Intel Xeon).", "r²SCAN single point, 2 runs (11 atoms, 324 k-points, spin-polarised): 6.1 to 8.0 min each on 16 vCPUs (AMD EPYC).", "Together these used 8.4 vCPU-hours."]}}